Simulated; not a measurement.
{"formula": "La6CuGa5", "space_group": "Cmmm", "property": "relaxed structure and formation energy", "method": {"name": "r²SCAN", "program": "dft", "known_error": "On alloys and other crystals with few anions or none in our tests, it missed measured formation enthalpies by 0.05 eV per atom and volumes by 1.5% on average. Its competing phases and elements may have used any of our builds. Put on one zero, their energies agreed within 0.13 meV per atom in nine of ten, but about one magnetic run in fifty ended in another state."}, "notes": ["A learned potential took the relaxation's first steps, and DFT finished it. No distortion of lower symmetry was looked for, except any that an order of spins or orbitals brings, so the crystal may be unstable against one.", "The hull is built from a list of measured and predicted phases of these elements, in the same method. Most of those were relaxed by a learned potential and then loosely by DFT, which in a few left the potential's cell as it was.", "In our tests the cohesive energies of 22 transition metals missed by 0.4 eV per atom on average, and a compound carries its elements' errors in proportion.", "The states at the Fermi level are averaged over about 0.1 eV.", "A label such as La1 counts that element's sites, in the structure's order.", "The formation energy is relative to double hcp La, fcc Cu and α-Ga.", "Our list of phases has no other structure of this formula, so none was compared."], "values": {"formation_energy_eV_per_atom": -0.524, "energy_above_hull_meV_per_atom": 83, "cohesive_energy_eV_per_atom": 4.0, "band_gap_eV": 0.0, "states_at_fermi_level_per_eV_per_atom": 0.88, "unenhanced_sommerfeld_coefficient_mJ_per_K2_per_mol_of_atoms": 2.07, "density_g_per_cm3": 6.48, "volume_Å3_per_atom": 26.59, "magnetic_order": "none", "dimensions_of_bonding": 3, "is_polar": false, "nearest_neighbours_Å": {"La–Ga": 3.21, "La–Cu": 3.22}, "neighbours": {"La1": "6 Ga (2 at 3.21, 2 at 3.27 and 2 at 3.28 Å), 2 Cu at 3.24 Å and 6 La (1 at 3.71, 4 at 3.74 and 1 at 3.83 Å)", "La2": "1 Cu at 3.22 Å, 7 Ga at 3.24 to 3.30 Å and 6 La at 3.73 to 3.81 Å", "Cu": "8 La (4 at 3.22 and 4 at 3.24 Å) [cube]", "Ga1": "8 La (4 at 3.25 and 4 at 3.27 Å)", "Ga2": "8 La (2 at 3.21, 4 at 3.24 and 2 at 3.30 Å)", "Ga3": "8 La (4 at 3.27, 2 at 3.28 and 2 at 3.29 Å)"}, "shortest_distances_of_other_pairs_Å": {"Cu–Ga": 3.73, "Ga–Ga": 3.75}, "lowest_mixture_of_other_formulas": [{"formula": "LaGa", "space_group": "Cmcm", "share_of_atoms": 0.708, "formation_energy_eV_per_atom": -0.69, "structure_is_from": "the Materials Project"}, {"formula": "La5Ga3", "space_group": "P4/ncc", "share_of_atoms": 0.167, "formation_energy_eV_per_atom": -0.557, "structure_is_from": "the Materials Project"}, {"formula": "LaCu2", "space_group": "P6/mmm", "share_of_atoms": 0.125, "formation_energy_eV_per_atom": -0.195, "structure_is_from": "the Materials Project"}], "energy_above_that_mixture_meV_per_atom": 83}, "structure": {"cell": {"a": 5.31, "b": 15.952, "c": 7.534}, "sites": [["La", "4k", 0, 0, 0.2461], ["La", "8n", 0, 0.3352, 0.2474], ["Cu", "2b", 0.5, 0, 0], ["Ga", "2c", 0.5, 0, 0.5], ["Ga", "4i", 0, 0.1644, 0], ["Ga", "4j", 0, 0.1669, 0.5]], "relaxed_in": "r²SCAN", "before_relaxation": {"source": "a calculated one from the Alexandria database", "space_group": "Cmmm", "cell": {"a": 5.309, "b": 15.934, "c": 7.545}, "sites": [["La", "4k", 0, 0, 0.2456], ["La", "8n", 0, 0.3352, 0.2477], ["Cu", "2b", 0.5, 0, 0], ["Ga", "2c", 0.5, 0, 0.5], ["Ga", "4i", 0, 0.1658, 0], ["Ga", "4j", 0, 0.1668, 0.5]]}}, "notes_on_the_results": {"notes": ["No lower state came from starting with parallel or opposed spins."]}, "run_times": {"relaxation_and_ground_state": ["The learned potential PET-MAD, first guess at the structure, which DFT may not use (12 atoms): 13 s on 4 vCPUs (AMD EPYC).", "r²SCAN single point, 2 runs (12 atoms): 18 s (144 k-points, light settings) and 37 s (36 k-points, spin-polarised) on 4 vCPUs (AMD EPYC).", "r²SCAN single point, 10 runs: from 12 s (12 atoms, 144 k-points, spin-polarised, light settings) to 27 s (24 atoms, 72 k-points, spin-polarised, light settings) on 16 vCPUs (AMD EPYC), summing to 3.2 min.", "r²SCAN relaxation (12 atoms, 144 k-points, 4 steps): 13 s on 16 vCPUs (AMD EPYC).", "r²SCAN single point with band energies (12 atoms, 144 k-points, bands at 134 k-points): 16 s on 16 vCPUs (AMD EPYC).", "Together these used 63 vCPU-minutes."]}}